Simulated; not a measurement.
{"formula": "CaSc2O4", "space_group": "Pnma", "property": "vacancy", "of": {"defect": "O vacancy", "site": ["O", "4c", 0.08, 0.25, 0.5756], "charge": 0}, "method": {"name": "r²SCAN supercell, relaxed in a fixed cell", "program": "dft", "known_error": "In 25 pure metals the vacancy's energy was 0.3 eV from the measured one on average and up to 1.1 eV off, and O's in twelve oxides 0.8 eV and up to 1.9; no alloy or metallic compound was checked, and of magnetic compounds only two oxides, whose O vacancies were 0.3 and 0.9 eV too high."}, "notes": ["It is in a supercell of 112 atoms that repeats every 11.3 Å.", "In the compound the chemical potential of O is at most its element's, and wherever it is lower, the vacancy costs less by as much.", "Only the neutral defect was calculated, though in a crystal with a gap a charged one may cost less.", "An element's sites are numbered in the order in which the structure lists them.", "The remaining notes are on the crystal's structure and ground state.", "The gap in r²SCAN is typically 20 to 30% too narrow, by our tests."], "structure": {"cell": {"a": 9.44, "b": 3.137, "c": 11.095}, "sites": [["Ca", "4c", 0.2443, 0.25, 0.1527], ["Sc", "4c", 0.0701, 0.25, 0.3876], ["Sc", "4c", 0.0802, 0.25, 0.893], ["O", "4c", 0.08, 0.25, 0.5756], ["O", "4c", 0.2923, 0.25, 0.828], ["O", "4c", 0.3765, 0.25, 0.524], ["O", "4c", 0.478, 0.25, 0.284]], "relaxed_in": "r²SCAN", "starting_structure": "a measured one from the Crystallography Open Database"}, "values": {"formation_energy_with_its_atom_put_in_its_element_eV": 7.1, "the_same_with_no_atom_moved_eV": 7.15, "element_as": "O₂ molecules", "change_of_net_moment_muB": 0.0}, "ground_state": {"method": "r²SCAN", "program": "dft", "energy_above_hull_meV_per_atom": 0, "magnetic_order": "none"}, "notes_on_the_results": {"notes": ["Of the sites that DFT relaxed, the cheapest is O1.", "Relaxing moves the nearest atoms: 3 Sc by 0.03 Å outwards on average; 2 Ca by 0.03 Å outwards on average.", "The crystal's gap in r²SCAN is 4.03 eV, and the vacancy leaves 2.0 electrons in it, about 3.1 eV above the valence band.", "A learned potential (PET-OMat) gave DFT its first guesses, and found no other low minimum by pushing the atoms around this vacancy. Also relaxed: O3, 0.01 eV higher (its largest move is Sc's 0.07 Å and its highest filled level lies about 3.1 eV above the valence band); O4, 0.08 eV higher (its largest move is Ca's 0.05 Å and its highest filled level lies about 3.2 eV above the valence band); O2, 0.16 eV higher (its largest move is Ca's 0.04 Å and its highest filled level lies about 2.9 eV above the valence band)."]}, "run_times": {"this_property": ["The learned potential PET-OMat, relaxations of a supercell with a vacancy (111 atoms, 4 defect positions): 58 s on 16 vCPUs (AMD EPYC).", "r²SCAN relaxation in a fixed cell, 5 runs (4 k-points): from 2.0 min (112 atoms, 4 steps) to 4.1 min (111 atoms, 5 steps) on 16 vCPUs, summing to 15 min.", "r²SCAN single point, 15 runs (111 atoms): from 24 s (4 k-points) to 5.9 min (4 k-points, spin-polarised) on 16 vCPUs, summing to 34 min.", "r²SCAN single point, 2 runs (28 atoms): 9 s (16 k-points) and 19 s (64 k-points) on 4 vCPUs (AMD EPYC).", "Together these used 13 vCPU-hours.", "Its runs, timed or not, include those on the perfect crystal, but not any shared ones behind its element's energy."]}}